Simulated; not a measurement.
{"film": "amorphous InGaZnO₄ of low density (4.75 g/cm³)", "defect": "one added H", "series": "Added H atoms in amorphous InGaZnO₄ of low density (4.75 g/cm³), from site to site", "method": "Plane-wave PAW DFT in our DFT code, at the one k-point (¼, ¼, ¼) and at the film's own fixed lattice. r²SCAN found the structures, with the middle of a smooth cutoff at 330 eV in the searches and then at 540 eV. HSE06, DD-PBE0 and HISS are single points at those structures, at 510 eV. DD-PBE0 has 1/ε∞ = 0.337 of exact exchange, by the film's calculated ε∞, and HISS is a double range-separated hybrid. An even number of electrons was relaxed without spin, and then tested for a lower magnetic state in r²SCAN, but in the hybrids only at saddles with a narrow gap. \"HSE06, relaxed\" is no single point, but has each structure converged again in HSE06. At each charge DFT relaxed starting structures about the site, and for a full shell that stayed there a learned potential proposed more. The lowest form at the site was taken, which needn't be the lowest in the cell. Where hops were searched, it then settled, step by step, into any lower minimum that it reaches with its electrons kept, either over less than 0.2 eV or, if that minimum is no hop away, by a way no higher than its lowest hop. Values are for the settled form unless they say otherwise. H was searched throughout one sphere, of radius 3.5 Å about an O, so its forms lie at different places. At +1 it's a hydroxyl. At −1 it was searched as H⁻ on metal, and separately as a hydroxyl beside two electrons that metals trap within 4.2 Å of the H, and a level takes the lower of those in each method unless it says otherwise. That second search mostly began by drawing two metals together as the O between them made way. It had no learned potential, hops or settling, so how fast its form arises is unknown, and charge 0 wasn't started from it. A hop moves an O or H by over 1.5 Å to another site, or changes what an H is bonded to. It keeps any trapped electrons at every minimum and saddle on its way, and in r²SCAN has a barrier back of at least 0.15 eV. Its barrier is r²SCAN's highest saddle over the start, with no zero-point energy or correction for images. Where it has several, those within 0.1 eV of that one were tested too, and some lower ones, as where its prefactor is large. Its rate adds the waiting time over any of them that lengthens the wait by a quarter or more in some method. An untested one may still be the slowest. A rate is along that one way, and counts no time in any minimum but the start. A hop's end may fall further. A single hop may be undone, so these aren't the activation energies of diffusion. Climbing-image nudged elastic bands (NEBs) ran towards the likeliest neighbouring minima. A saddle was sought at each hump, and any that converged was relaxed down both sides, until saddles, or NEBs with no hump, joined the two ends, or a few rounds had run. The lowest hops found are given, with each sort of end in turn. Rates are from harmonic transition-state theory with quantum modes and no thermal expansion, times Skodje and Truhlar's tunnelling factor for a parabolic barrier. A prefactor is one saddle's rate divided by exp(−barrier/kT), so it includes the zero-point energy, which the barrier leaves out. Every method's rate has r²SCAN's prefactor, in which any other mode within 15 cm⁻¹ of zero counts as 15. The modes are the whole cell's, at the lower cutoff. Structures and charges are r²SCAN's. In, Ga and Zn count as bonded to O within 2.65, 2.35 and 2.5 Å, and to H within 2.45, 2.2 and 2.25. A bond to O is broken or made if it passes that by 0.15 Å on both sides. Coordinates are in Å from the O, the vacant site, the H or the middle of two H.", "film's_making": "The film is modelled by 8 cubic, periodic and stoichiometric cells of 168 atoms, with no surface and no hydrogen of their own. A learned potential cooled each from a melt, at 10 K/ps from 1,900 to 700 K, in a swollen box that it then released, which left it less dense, with wider voids. r²SCAN relaxed the cells to zero pressure, though a cube keeps a shear stress of about 1 GPa, and aged them: it put a vacancy (neutral, and +2) or a proton at each O, or a hydride beside each metal atom, relaxed, undid that and relaxed again, and kept any form that was over 0.04 eV lower with no O–O or metal–metal bond. A wider search can still find lower ones. A sputtered or ALD film isn't made so, and its structure may differ.", "known_errors": "At 34 sites r²SCAN's search was repeated with twice the effort and another seed. Of their 50 lowest barriers, 37 stayed within 0.05 eV. The rest moved by a median of 24%, and three several-fold, mostly as the defect began in another form. At the full cutoff and with opposite finite differences, 12 hops' r²SCAN prefactors moved by 0.08 of a decade (root mean square; 20%), but the harmonic approximation itself wasn't tested. Converged again in cells eight times as large, in r²SCAN at the lower cutoff, 61 barriers moved by 0.10 eV (root mean square; 12% of their mean), and most where the defect rearranges the film widely. Nine more had saddles whose filled level lay over r²SCAN's conduction edge or within 0.3 eV of it, and at least four of those ionised. Even with their electrons kept at the defect, the nine fell by 25% on average (17% in HSE06 at those structures), and two by over 75%. At the same structures, 31 r²SCAN barriers differed in VASP by 0.05 eV (root mean square; 6%). Against the RPA at the same structures, 36 barriers of defects with H were on average 12% lower in r²SCAN, and 7 to 8% in HSE06 and DD-PBE0, while HISS's scattered by 12%. For 24 of bare vacancies, the root mean square difference was 5% in HSE06 and DD-PBE0, 10% in r²SCAN and 14% in HISS. ", "lab_check": "We found no measurement of single hops in a film, or of H⁻'s, so only H⁺'s long-range diffusion was tested. For H⁺ in crystalline In₂O₃, HSE06's diffusivity at 450 °C was 6 times the measured one, within our bar of 30 times, but its activation energy was 44% (0.21 eV) too high, which misses our bar of 25%. In amorphous InGaZnO₄, HSE06's diffusivity (a geometric mean of eight cells) was off from four measured ones by a factor of 12 (from the logarithms' root mean square), within the bar of 30, being about 12 times too low at 100 °C and 19 times too high at 400. Its activation energy was 54% (0.44 eV) over the slope through those four, which misses the bar of 25%, and the other methods' were 46 to 68% over. The search was widened after the first comparison, in which HSE06 had a factor of 14 and 61%. The four are from one study, by way of a later paper's figure, of films rich in H whose ratio we took to be 1:1:1, and don't lie on one line: deuterium's slope up to 200 °C is 0.89 eV, and H's from 300 °C is 1.29. In crystalline ZnO, where we set no bar as measured slopes disagree, HSE06's diffusivity at 300 °C was about 85 times two measured ones, which traps may lower. Models of films' anneals and transistors' drift that were built on like calculations have missed their tests against measurements.", "cell": {"atoms": "In24 Ga24 Zn24 O96", "side_Å": 13.65, "film's_density_g/cm³": 4.75}, "site": "cell 3, site 133, an O that was chosen at random, apart from its cell's others", "charges": [{"charge": "+1", "start": {"hydrogen_is": "a hydroxyl", "hydrogen": [{"nearest_O_Å": 0.973, "next_O_Å": 2.42, "between_those_O_Å": 2.96, "nearest_O's_metals": "Zn at 2.21 Å (4 O), In at 2.26 Å (6 O), In at 2.43 Å (6 O)", "Bader_charge_e": 0.59}]}, "search": "17 relaxations at neighbouring places, 34 NEBs and 40 saddles", "hops": [{"hop": "the proton moves to another O", "saddles_on_the_way": 2, "H_moves_Å": [1.54], "film's_change": {"furthest_move": "O by 1.35 Å", "move_over_0.5_Å": "3 O and 2 In", "bonds_broken": "2 In–O", "bonds_made": "1 Zn–O"}, "saddle": {"its_unstable_mode_moves_most": "H", "hydrogen": [{"nearest_O_Å": 1.245, "next_O_Å": 1.26, "between_those_O_Å": 2.44, "nearest_O's_metals": "Ga at 1.88 Å (4 O), Ga at 1.98 Å (5 O), In at 2.33 Å (6 O)", "Bader_charge_e": 0.61}], "atoms_within_3.5_Å_of_the_moving_H_xyz": "H 0.00 0.00 0.00; O 0.88 0.40 0.78; O -1.18 -0.39 -0.25; In -0.83 -0.61 2.00; O -0.54 2.60 -0.21; Ga 0.47 2.24 1.37; In -2.16 1.43 -0.67; Ga 2.56 -0.42 0.97; O 2.28 -1.71 -0.29; O 0.32 -2.36 1.86; O -0.86 1.51 2.48; Zn -1.73 -2.25 -1.14; Ga 1.15 -3.03 0.34; O -0.08 -3.30 -1.02", "imaginary_wavenumber_cm⁻¹": 1240}, "end": {"hydrogen_is": "a hydroxyl", "hydrogen": [{"nearest_O_Å": 0.971, "next_O_Å": 2.38, "between_those_O_Å": 2.91, "nearest_O's_metals": "Ga at 1.91 Å (4 O), Ga at 2.02 Å (5 O), In at 2.48 Å (6 O)", "Bader_charge_e": 0.62}]}, "end_over_the_start_eV": {"r²SCAN": 0.31, "HSE06": 0.12, "DD-PBE0": 0.13, "HISS": 0.13, "HSE06, relaxed": 0.15}, "barrier_eV": {"r²SCAN": 0.81, "HSE06": 0.64, "DD-PBE0": 0.71, "HISS": 0.77, "HSE06, relaxed": 0.68}, "barrier's_range_across_methods": {"eV": 0.17, "percent_of_their_mean": 23}, "zero-point_change_eV": -0.13, "rates": {"100 °C": {"prefactor_THz": 1000.0, "log10_of_the_rate_per_second": {"r²SCAN": 4.1, "HSE06": 6.3, "DD-PBE0": 5.4, "HISS": 4.6, "HSE06, relaxed": 5.9}, "range_in_decades": 2.2, "H's_rate_over_D's": 7.2}, "250 °C": {"prefactor_THz": 180.0, "log10_of_the_rate_per_second": {"r²SCAN": 6.5, "HSE06": 8.1, "DD-PBE0": 7.4, "HISS": 6.8, "HSE06, relaxed": 7.7}, "range_in_decades": 1.6, "H's_rate_over_D's": 3.6}, "400 °C": {"prefactor_THz": 80.0, "log10_of_the_rate_per_second": {"r²SCAN": 7.9, "HSE06": 9.1, "DD-PBE0": 8.6, "HISS": 8.1, "HSE06, relaxed": 8.8}, "range_in_decades": 1.2, "H's_rate_over_D's": 2.7}}}, {"hop": "the proton moves to another O", "saddles_on_the_way": 1, "H_moves_Å": [2.07], "film's_change": {"furthest_move": "O by 0.38 Å"}, "saddle": {"its_unstable_mode_moves_most": "H", "hydrogen": [{"nearest_O_Å": 1.222, "next_O_Å": 1.33, "between_those_O_Å": 2.46, "nearest_O's_metals": "Ga at 1.92 Å (5 O), In at 2.24 Å (5 O), In at 2.31 Å (6 O)", "Bader_charge_e": 0.6}], "atoms_within_3.5_Å_of_the_moving_H_xyz": "H 0.00 0.00 0.00; O 0.39 1.15 0.14; O -0.90 -0.94 0.26; In -1.90 1.04 0.46; Ga 1.02 1.24 1.95; O 1.50 -0.56 2.19; In -0.40 -1.46 2.35; O -0.69 0.83 2.77; O -2.08 1.52 -1.62; Zn -1.36 -2.84 -0.68; In 0.26 3.35 -0.27", "imaginary_wavenumber_cm⁻¹": 1340}, "end": {"hydrogen_is": "a hydroxyl", "hydrogen": [{"nearest_O_Å": 0.965, "next_O_Å": 2.87, "between_those_O_Å": 2.87, "nearest_O's_metals": "Ga at 1.98 Å (5 O), In at 2.19 Å (5 O), In at 2.47 Å (5 O)", "Bader_charge_e": 0.61}]}, "end_over_the_start_eV": {"r²SCAN": 0.21, "HSE06": 0.21, "DD-PBE0": 0.18, "HISS": 0.16}, "barrier_eV": {"r²SCAN": 0.93, "HSE06": 0.98, "DD-PBE0": 1.05, "HISS": 1.1, "HSE06, relaxed": 0.97}, "barrier's_range_across_methods": {"eV": 0.17, "percent_of_their_mean": 17}, "zero-point_change_eV": -0.14, "rates": {"100 °C": {"prefactor_THz": 2200.0, "log10_of_the_rate_per_second": {"r²SCAN": 2.8, "HSE06": 2.1, "DD-PBE0": 1.2, "HISS": 0.5, "HSE06, relaxed": 2.3}, "range_in_decades": 2.3, "H's_rate_over_D's": 9.4}, "250 °C": {"prefactor_THz": 300.0, "log10_of_the_rate_per_second": {"r²SCAN": 5.5, "HSE06": 5.0, "DD-PBE0": 4.4, "HISS": 3.9, "HSE06, relaxed": 5.2}, "range_in_decades": 1.6, "H's_rate_over_D's": 3.9}, "400 °C": {"prefactor_THz": 130.0, "log10_of_the_rate_per_second": {"r²SCAN": 7.1, "HSE06": 6.7, "DD-PBE0": 6.3, "HISS": 5.9, "HSE06, relaxed": 6.9}, "range_in_decades": 1.3, "H's_rate_over_D's": 2.8}}, "notes": ["At the end, relaxing in HSE06 led to another structure, with a move of 0.6 Å, so that has no value."]}, {"hop": "the proton moves to another O", "saddles_on_the_way": 3, "H_moves_Å": [3.33], "film's_change": {"furthest_move": "O by 1.34 Å", "move_over_0.5_Å": "2 O, 2 In and 1 Zn", "bonds_broken": "2 In–O", "bonds_made": "1 Zn–O"}, "saddle": {"its_unstable_mode_moves_most": "H", "hydrogen": [{"nearest_O_Å": 1.224, "next_O_Å": 1.29, "between_those_O_Å": 2.44, "nearest_O's_metals": "Ga at 1.88 Å (4 O), Zn at 2.08 Å (4 O), Zn at 2.14 Å (4 O)", "Bader_charge_e": 0.59}], "atoms_within_3.5_Å_of_the_moving_H_xyz": "H 0.00 0.00 0.00; O -0.47 -1.12 -0.12; O 0.94 0.87 -0.15; Zn 1.26 -0.79 -1.32; O 0.08 0.03 2.30; Ga -0.44 -1.66 1.69; O -2.79 0.36 0.27; Zn -2.03 0.53 2.00; In 2.01 0.90 1.90; Zn -2.47 -1.45 -0.59; Ga -2.31 1.61 -1.01; O -1.18 1.35 -2.42; In 0.61 2.90 -0.59; O 0.50 -0.90 -3.09; O -1.50 2.91 0.00; Ga -1.24 -0.34 -3.23", "imaginary_wavenumber_cm⁻¹": 1185}, "end": {"hydrogen_is": "a hydroxyl", "hydrogen": [{"nearest_O_Å": 0.978, "next_O_Å": 2.13, "between_those_O_Å": 2.96, "nearest_O's_metals": "Ga at 1.91 Å (4 O), Zn at 2.07 Å (4 O)", "Bader_charge_e": 0.57}]}, "end_over_the_start_eV": {"r²SCAN": 0.84, "HSE06": 0.68, "DD-PBE0": 0.7, "HISS": 0.72, "HSE06, relaxed": 0.71}, "barrier_eV": {"r²SCAN": 1.22, "HSE06": 1.1, "DD-PBE0": 1.16, "HISS": 1.23, "HSE06, relaxed": 1.13}, "barrier's_range_across_methods": {"eV": 0.13, "percent_of_their_mean": 11}, "zero-point_change_eV": -0.12, "rates": {"100 °C": {"prefactor_THz": 890.0, "log10_of_the_rate_per_second": {"r²SCAN": -1.5, "HSE06": 0.1, "DD-PBE0": -0.7, "HISS": -1.7, "HSE06, relaxed": -0.3}, "range_in_decades": 1.8, "H's_rate_over_D's": 6.5}, "250 °C": {"prefactor_THz": 190.0, "log10_of_the_rate_per_second": {"r²SCAN": 2.5, "HSE06": 3.7, "DD-PBE0": 3.1, "HISS": 2.4, "HSE06, relaxed": 3.4}, "range_in_decades": 1.3, "H's_rate_over_D's": 3.5}, "400 °C": {"prefactor_THz": 89.0, "log10_of_the_rate_per_second": {"r²SCAN": 4.8, "HSE06": 5.7, "DD-PBE0": 5.3, "HISS": 4.7, "HSE06, relaxed": 5.5}, "range_in_decades": 1.0, "H's_rate_over_D's": 2.6}}}]}, {"charge": "−1", "start": {"hydrogen_is": "H on metal", "hydrogen": [{"nearest_O_Å": 2.372, "its_metals": "Zn at 1.72 Å (3 O), In at 2.20 Å (5 O), In at 2.21 Å (5 O)", "Bader_charge_e": -0.48}]}, "search": "22 relaxations at neighbouring places, 12 NEBs and 21 saddles", "ionising": "It can give electrons to the conduction band, as it becomes a hydroxyl. In r²SCAN the lowest such way found has its top 1.26 eV over the start. That is only an upper bound, and has no rate, since the band lies well over its true edge at this k-point.", "hops": [{"hop": "H moves among the metals", "saddles_on_the_way": 1, "H_moves_Å": [3.43], "film's_change": {"furthest_move": "O by 1.49 Å", "move_over_0.5_Å": "1 O, 1 Zn and 1 In", "bonds_broken": "1 In–O", "bonds_made": "1 In–O"}, "saddle": {"its_unstable_mode_moves_most": "H", "hydrogen": [{"nearest_O_Å": 2.225, "its_metals": "In at 1.72 Å (4 O)", "Bader_charge_e": -0.36}], "atoms_within_3.5_Å_of_the_moving_H_xyz": "H 0.00 0.00 0.00; In -1.12 0.52 1.20; O -0.46 -1.51 -1.57; Ga 1.90 1.39 0.72; O 2.07 1.06 -1.05; O 0.35 2.12 1.49; In 1.23 -0.46 -2.27; O -0.48 -0.94 2.65; Zn 0.57 -2.85 -0.59; In -2.44 -1.03 -1.34; Ga 1.30 -1.32 2.34; O 2.30 0.21 2.12; O -2.70 -1.61 0.73; O -3.13 0.71 -0.37; O 1.61 -2.60 1.11", "imaginary_wavenumber_cm⁻¹": 81}, "end": {"hydrogen_is": "H on metal", "hydrogen": [{"nearest_O_Å": 2.236, "its_metals": "Ga at 1.74 Å (4 O), Ga at 1.85 Å (4 O), In at 2.37 Å (6 O)", "Bader_charge_e": -0.52}]}, "end_over_the_start_eV": {"r²SCAN": 0.4, "HSE06": 0.37, "DD-PBE0": 0.38, "HISS": 0.43, "HSE06, relaxed": 0.37}, "barrier_eV": {"r²SCAN": 0.85, "HSE06": 0.81, "DD-PBE0": 0.83, "HISS": 0.88, "HSE06, relaxed": 0.8}, "barrier's_range_across_methods": {"eV": 0.07, "percent_of_their_mean": 9}, "zero-point_change_eV": -0.01, "rates": {"100 °C": {"prefactor_THz": 31.0, "log10_of_the_rate_per_second": {"r²SCAN": 2.1, "HSE06": 2.6, "DD-PBE0": 2.3, "HISS": 1.7, "HSE06, relaxed": 2.7}, "range_in_decades": 1.0, "H's_rate_over_D's": 0.9}, "250 °C": {"prefactor_THz": 37.0, "log10_of_the_rate_per_second": {"r²SCAN": 5.4, "HSE06": 5.8, "DD-PBE0": 5.6, "HISS": 5.1, "HSE06, relaxed": 5.8}, "range_in_decades": 0.7, "H's_rate_over_D's": 0.9}, "400 °C": {"prefactor_THz": 40.0, "log10_of_the_rate_per_second": {"r²SCAN": 7.3, "HSE06": 7.6, "DD-PBE0": 7.4, "HISS": 7.0, "HSE06, relaxed": 7.6}, "range_in_decades": 0.6, "H's_rate_over_D's": 0.9}}}], "notes": ["1 of the lowest hops didn't hold at the full cutoff."]}], "note_on_the_runs": "A run of rough relaxations has up to four, with the time of all and the steps of the longest.", "run_times": ["rough r²SCAN relaxations of a search, in our DFT code, 11 runs (169 atoms): 111 to 699 s each on 8 vCPUs (AMD EPYC, Intel Xeon).", "rough r²SCAN bands, with their saddles and descents, in our DFT code, 46 runs (169 atoms): 143 to 3,823 s each on 8 vCPUs (AMD EPYC, Intel Xeon).", "r²SCAN saddle search and single point, in our DFT code, 6 runs (169 atoms): 302 to 571 s each on 8 vCPUs (AMD EPYC).", "single points in HSE06, DD-PBE0, HISS, with the search for lower states, in our DFT code, 9 runs (169 atoms): 41 to 116 s each on one H200.", "HSE06 saddle search and single point, in our DFT code (169 atoms): 37 s on one H100.", "r²SCAN relaxation and single point, in our DFT code, 5 runs (169 atoms): 249 to 329 s each on 8 vCPUs (AMD EPYC).", "single points in HSE06, DD-PBE0, HISS, with the search for lower states, in our DFT code (169 atoms): 51 s on one H100.", "HSE06 relaxation and single point, in our DFT code, 4 runs (169 atoms): 22 to 38 s each on one H200.", "the whole cell's rough r²SCAN force constants, by finite differences, in our DFT code, 7 runs (169 atoms): 181 to 230 s each on one H200.", "HSE06 saddle search and single point, in our DFT code, 4 runs (169 atoms): 29 to 64 s each on one H200.", "HSE06 relaxation and single point, in our DFT code (169 atoms): 30 s on one H100."]}